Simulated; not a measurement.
{"material": "amorphous Ge₂₂Se₅₃Te₂₅", "family": "infrared chalcogenide glasses", "design": {"base": "Se", "second": "Ge", "second_percent": 22, "third": "Te", "third_percent": 25, "fourth": null, "fourth_percent": 0}, "nominal_atomic_percent": {"Ge": 22.0, "Se": 53.0, "Te": 25.0}, "method": "One cell of this glass, which learned potentials quenched from the melt and DFT then relaxed. One cell's values scatter about the glass's. The melts were cooled under a load, which was chosen to bring six trial glasses near their measured densities. So fast a quench leaves more disorder than a real glass has, and the composition may really crystallise or unmix. VASP then calculated the cells in r²SCAN+rVV10 at one k-point, without spin. A cell counts as relaxed if no force is over 0.15 eV/Å. A learned potential proposes how the ions follow a strain or a field, and directions in which it slides are pinned. That can leave one cell's modulus a fifth too high. The moduli are Voigt's averages, an upper bound. Neighbours are counted within 0.4 Å of the sum of their covalent radii but not across four-membered rings, and their means are over the atoms. The mean bond length averages each kind of bond's median. The formation energy is from the elements' crystals and molecules, whose runs had their own cutoff and k-meshes, with no correction. The electrons' responses are plain r²SCAN's. The spectrum is of independent electrons on a finer mesh, with the empty bands raised by HSE06's shift. Tauc's line is fitted where α is 100,000 to 400,000 per cm. The index is at 1550 nm, from that spectrum alone. The index leaves out the defects' absorption, below the Tauc gap or under 0.25 eV in r²SCAN. A nearly gapless cell's index can be a fifth from the others'.", "check_against_measurements": {"summary": "Against measurements on chalcogenide films and glasses, this method's mean error, and its root-mean-square error in a change, were: density 3% low and 4% (32 cases, and 1 with no value); Young's modulus 14% low and 20% (32 cases); index 7% high and 11% (18 cases); dielectric constant κ 4% high and 24% (8 cases, and 2 with no value); Tauc gap 22% low and 29% (27 cases). Over amorphous materials of all sorts, they were 1% high and 2% for 50 bond lengths, and 1% high and 13% for 53 coordination numbers. Between like materials the Tauc gap did no better than predicting no change. There were too few cases to judge dielectric constant κ. No formation energy or thermal conductivity was compared.", "properties": {"density": {"bar": "met", "least_change_taken_as_resolved": "10%"}, "Young's modulus": {"bar": "missed, with an error in a change of 20%, against a bar of 13% and 44% for predicting no change", "least_change_taken_as_resolved": "22%"}, "refractive index": {"bar": "missed, with an error in a change of 11%, against a bar of 3.5% and 22% for predicting no change", "least_change_taken_as_resolved": "13%"}, "mean bond length": {"bar": "missed, with an error in a change of 2.7% among films, against a bar of 2% and 22% for predicting no change", "least_change_taken_as_resolved": "4%"}, "mean coordination number": {"bar": "missed, with an error in a change of 13% (15% among films), against a bar of 10% and 69% for predicting no change", "least_change_taken_as_resolved": "17%"}}, "failed": {"Tauc gap, between like materials": "an error in a change of 29%, against a bar of 9% and 24% for predicting no change"}}, "atoms_in_the_cell": {"Ge": 22, "Se": 53, "Te": 25}, "density_g_per_cm3": 4.578, "youngs_modulus_gpa": 15.069, "mean_coordination": 2.44, "mean_bond_length_angstrom": 2.461, "formation_energy_ev_per_atom": -0.098, "static_dielectric_constant": 10.24, "refractive_index": 2.807, "tauc_gap_ev": 1.285, "bulk_modulus_gpa": 11.779, "shear_modulus_gpa": 5.855, "electronic_dielectric_constant": 7.663, "hse06_gap_between_levels_at_gamma_ev": 1.495, "failures": [], "structure_from_the_learned_potential": {"cubic_cell_side_angstrom": 14.853, "positions_angstrom": {"Ge": [[0.397, 1.697, 9.997], [14.582, 5.176, 9.154], [6.934, 5.564, 10.021], [13.063, 13.637, 10.512], [13.099, 11.718, 2.166], [7.664, 1.023, 5.123], [4.247, 3.416, 2.123], [13.512, 11.776, 5.735], [4.97, 3.729, 11.414], [7.301, 3.279, 1.936], [1.905, 7.662, 10.509], [6.483, 12.446, 12.791], [1.592, 5.409, 3.391], [3.313, 1.336, 12.238], [1.222, 1.685, 3.868], [5.727, 10.455, 3.397], [12.175, 3.341, 11.115], [3.632, 8.013, 4.711], [13.361, 11.197, 13.237], [7.913, 4.069, 6.874], [12.951, 0.552, 2.421], [4.023, 13.359, 14.354]], "Se": [[10.022, 3.49, 5.968], [2.828, 3.654, 12.405], [7.129, 7.922, 9.535], [13.765, 0.286, 8.808], [5.578, 1.431, 11.54], [8.659, 4.227, 9.141], [0.756, 0.395, 5.829], [3.293, 5.693, 5.039], [2.524, 4.804, 1.275], [5.624, 2.405, 0.478], [9.801, 5.906, 12.179], [11.573, 14.648, 12.074], [12.318, 4.513, 9.064], [11.956, 13.602, 1.274], [1.213, 3.39, 8.567], [11.685, 4.736, 12.995], [6.326, 13.59, 0.0], [3.584, 1.738, 3.693], [14.613, 13.005, 12.26], [5.924, 4.686, 3.229], [10.607, 8.053, 11.819], [0.145, 3.776, 4.345], [6.176, 2.534, 6.251], [1.559, 9.086, 4.766], [4.188, 12.591, 12.119], [8.22, 13.678, 11.737], [13.789, 9.243, 11.935], [3.982, 7.27, 11.595], [14.243, 2.504, 11.967], [14.636, 11.408, 7.806], [7.662, 10.98, 2.156], [8.836, 4.602, 0.677], [7.967, 12.763, 7.978], [0.23, 6.147, 11.271], [4.745, 8.996, 6.573], [11.858, 2.338, 1.247], [2.415, 7.156, 8.229], [2.965, 11.745, 0.908], [2.766, 0.502, 14.396], [6.613, 10.114, 5.587], [2.13, 0.175, 10.54], [4.85, 4.726, 9.243], [6.697, 5.054, 12.346], [14.794, 12.163, 3.759], [4.842, 8.373, 2.7], [7.155, 6.207, 6.16], [12.514, 0.838, 4.726], [0.421, 0.576, 1.922], [8.566, 1.537, 2.958], [6.755, 13.685, 5.109], [7.259, 10.213, 12.517], [4.189, 11.693, 8.789], [14.362, 10.616, 0.479]], "Te": [[3.583, 8.838, 13.63], [1.153, 10.121, 10.981], [8.827, 12.247, 4.124], [10.547, 8.883, 14.326], [5.778, 13.635, 8.914], [11.147, 10.155, 3.11], [3.135, 14.721, 6.592], [9.505, 8.27, 8.817], [11.676, 5.771, 3.426], [0.37, 7.676, 2.913], [9.4, 7.322, 6.039], [6.174, 8.901, 14.425], [9.569, 1.159, 6.912], [9.216, 6.415, 2.411], [9.06, 11.833, 10.179], [11.684, 13.61, 6.05], [0.035, 7.026, 7.362], [12.426, 9.401, 5.412], [10.763, 11.462, 13.459], [10.289, 1.523, 10.749], [3.26, 11.969, 6.356], [12.271, 11.592, 9.007], [4.013, 12.476, 3.119], [13.078, 6.156, 1.076], [13.958, 3.574, 0.56]]}}, "structure_relaxed_by_dft": {"cubic_cell_side_angstrom": 14.82, "positions_angstrom": {"Ge": [[0.394, 1.718, 9.925], [14.609, 5.196, 9.104], [6.967, 5.582, 10.05], [13.052, 13.65, 10.522], [13.078, 11.702, 2.188], [7.526, 1.011, 5.11], [4.18, 3.358, 2.132], [13.588, 11.835, 5.733], [4.959, 3.704, 11.37], [7.237, 3.201, 1.882], [1.897, 7.721, 10.483], [6.489, 12.437, 12.745], [1.553, 5.359, 3.432], [3.26, 1.298, 12.175], [1.22, 1.656, 3.963], [5.719, 10.439, 3.301], [12.176, 3.392, 11.072], [3.686, 7.934, 4.633], [13.33, 11.247, 13.228], [7.918, 4.048, 6.898], [12.935, 0.579, 2.421], [3.945, 13.261, 14.271]], "Se": [[10.001, 3.353, 5.994], [2.791, 3.633, 12.309], [7.146, 7.937, 9.565], [13.691, 0.31, 8.776], [5.53, 1.396, 11.477], [8.72, 4.287, 9.155], [0.783, 0.374, 5.936], [3.31, 5.613, 5.012], [2.442, 4.738, 1.29], [5.512, 2.282, 0.487], [9.806, 5.946, 12.274], [11.579, 14.697, 12.087], [12.34, 4.536, 9.002], [11.906, 13.584, 1.314], [1.246, 3.391, 8.496], [11.729, 4.766, 12.98], [6.233, 13.454, 0.052], [3.574, 1.725, 3.775], [14.596, 13.071, 12.309], [5.901, 4.64, 3.177], [10.614, 8.093, 11.912], [0.117, 3.733, 4.426], [6.11, 2.558, 6.304], [1.606, 9.01, 4.788], [4.222, 12.645, 11.996], [8.179, 13.726, 11.671], [13.777, 9.309, 11.916], [3.938, 7.214, 11.608], [14.242, 2.54, 11.917], [14.735, 11.445, 7.809], [7.703, 10.956, 2.104], [8.759, 4.495, 0.577], [7.928, 12.695, 7.958], [0.218, 6.194, 11.22], [4.803, 8.921, 6.493], [11.848, 2.291, 1.128], [2.443, 7.227, 8.213], [2.843, 11.706, 0.895], [2.681, 0.449, 14.317], [6.619, 10.076, 5.482], [2.09, 0.151, 10.458], [4.899, 4.741, 9.217], [6.678, 4.998, 12.364], [0.01, 12.098, 3.715], [4.806, 8.357, 2.583], [7.164, 6.19, 6.173], [12.571, 0.865, 4.773], [0.446, 0.603, 1.96], [8.537, 1.546, 2.997], [6.611, 13.639, 5.047], [7.216, 10.199, 12.367], [4.124, 11.454, 8.696], [14.263, 10.549, 0.486]], "Te": [[3.605, 8.724, 13.694], [1.157, 10.187, 10.929], [8.778, 12.291, 4.088], [10.489, 8.973, 14.376], [5.671, 13.407, 8.939], [11.097, 10.212, 3.213], [3.182, 14.626, 6.625], [9.527, 8.239, 8.859], [11.571, 5.746, 3.403], [0.387, 7.652, 2.931], [9.381, 7.364, 6.114], [6.24, 8.879, 14.325], [9.409, 1.045, 6.92], [9.154, 6.345, 2.243], [9.067, 11.872, 10.155], [11.641, 13.578, 5.911], [0.087, 7.022, 7.286], [12.425, 9.469, 5.497], [10.735, 11.528, 13.423], [10.269, 1.597, 10.777], [3.214, 11.872, 6.267], [12.404, 11.563, 9.023], [4.014, 12.467, 3.032], [13.0, 6.149, 1.077], [13.957, 3.587, 0.593]]}}, "run_times": ["melt and quench on a learned NEP in LAMMPS, and an anneal on PET-MAD-S 1.6, 6 runs (100 atoms): 656 to 693 s each on 4 vCPUs (Intel Xeon).", "r²SCAN+rVV10 relaxation in VASP, 6 runs (100 atoms): 715 to 3,856 s each on 16 vCPUs (AMD EPYC, Intel Xeon).", "r²SCAN response to a field in VASP, 3 runs (100 atoms): 1,341 to 2,072 s each on 16 vCPUs (AMD EPYC, Intel Xeon).", "r²SCAN+rVV10 force constants in VASP, 3 runs (100 atoms): 494 to 791 s each on 16 vCPUs (AMD EPYC).", "r²SCAN+rVV10 elastic constants in VASP, 6 runs (100 atoms): 913 to 1,712 s each on 16 vCPUs (AMD EPYC, Intel Xeon).", "HSE06 levels in VASP, 4 runs (100 atoms): 195 to 284 s each on 16 vCPUs (AMD EPYC).", "r²SCAN optical spectrum in VASP, 4 runs (100 atoms): 480 to 835 s each on 16 vCPUs (AMD EPYC).", "r²SCAN response to a field in VASP, with no result: 76 s on 16 vCPUs (Intel Xeon)."]}